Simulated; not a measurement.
{"formula": "YMnAl2", "space_group": "Cmcm", "property": "optical response and colour of a metal", "method": {"name": "r²SCAN", "program": "dft", "known_error": "In our tests on 21 metals, its reflectance near 633 nm missed the measured one by 4 percentage points in the median, but by 19 to 28 in copper, TiN and AuAl₂, and in an earlier test by 38 in VN."}, "notes": ["The spectrum is that of independent particles, without local fields or spin–orbit coupling. The free electrons' damping isn't calculated, but taken as 0.1 eV. The transitions between bands are smeared by 0.1 eV, and their lifetimes, which would smooth peaks and dips, are left out.", "A reflectance is a flat surface's at normal incidence, and the colour is that of its mirror reflection in daylight. They and ε are means over polarisations. The film is free-standing and has that mean ε, and the sunlight is AM1.5G. The sphere is far smaller than the wavelength, and a value for a range is a mean over photon energy.", "These are the figures of the magnetic order that is given, and can change much with that order. The plasma energy and colour can be far off if the moments are false.", "The lowest plasmon is taken as the first energy at which ε₁ rises through zero with an ε₂ under 2, or under 5 if that zero is sharp. The strongest peak of energy loss can lie far higher. Over 8 eV ε₁ often grazes zero, so the plasmon can be many eV wide, and another zero could have counted. Its energy hasn't been tested against measurement.", "The remaining notes are on the crystal's structure and ground state.", "r²SCAN can give a metal moments that are too large, or that the real one lacks, and can choose the wrong order."], "values": {"unscreened_plasma_energy_of_free_electrons_eV": 3.63, "least_unscreened_plasma_energy_over_polarisations_eV": 3.29, "polarisation_of_plasmon_and_onset": "along c", "lowest_plasmon_eV": 14.44, "interband_onset_eV": null, "reflectance_percent": {"450 nm": 51, "550 nm": 54, "633 nm": 57, "650 nm": 57}, "permittivity_at_633_nm": {"ε1": -1.4, "ε2": 23}, "interband_ε2": {"0.5 eV": 32, "0.75 eV": 27, "1 eV": 19, "1.25 eV": 21, "1.5 eV": 26, "2 eV": 22, "3 eV": 11, "5 eV": 8.6}, "plasmonic_quality_−ε1/ε2_at_633_nm": 0.06, "colour_CIELAB": {"L*": 79, "a*": 0, "b*": 3, "C*": 3}, "sunlight_absorbed_by_an_opaque_piece_percent": 45, "daylight_through_a_10_nm_film_percent": 23, "width_of_hyperbolic_range_eV": 0.0, "absorption_of_a_small_sphere_in_water_um2_per_um3": {"400 to 700 nm": 17, "700 to 1350 nm": 5.0}, "mean_interband_ε2_from_800_to_2500_nm": 24}, "structure": {"cell": {"a": 4.357, "b": 10.493, "c": 6.77}, "sites": [["Y", "4c", 0, 0.0746, 0.25], ["Mn", "4c", 0, 0.7918, 0.25], ["Al", "8f", 0, 0.3657, 0.0568]], "relaxed_in": "r²SCAN", "starting_structure": "a calculated one from the Alexandria database"}, "ground_state": {"method": "r²SCAN", "program": "dft", "energy_above_hull_meV_per_atom": 49, "magnetic_order": "ferromagnetic"}, "notes_on_the_results": {"notes": ["The free electrons' plasma energy is 3.63 eV (3.6 along a, 3.3 along b and 4.0 along c). The plasmon is given for light polarised along c, where the crystal conducts best. That polarisation's ε₁ first rises through zero at 1.01 eV, but with an ε₂ of 19 that is too damped to count as a plasmon. The lowest zero that is sharp, or has little loss, is the plasmon at 14.44 eV.", "Up to 8 eV, the mean ε₂ of the transitions between bands has a local peak of 26 at 1.7 eV. For light polarised along c, the ε₂ of the transitions between bands is already over 1 at 0.3 eV, the lowest energy that is looked at, so no onset is given. A clear window, in which it stays under 1 just above the plasmon, is looked for only where the plasmon lies under 5 eV.", "At 633 nm, by axis, ε is 0.66 + 22i along a, −3.1 + 28i along b and −1.8 + 19i along c. Depending on the polarisation, it reflects 55% along a, 61% along b and 55% along c, a contrast of 6 points.", "The absorption of a small sphere of it in water has no strong, clear peak between 0.5 and 5 eV, but rises to 59 μm² per μm³ by 5 eV. The sphere's plasmon needs ε₁ near −3.5 and a small ε₂.", "From 2.88 eV to 4.13 eV, ε₁ is negative for one polarisation and positive for another, and that is the widest of several such stretches. But to count as hyperbolic it has to be larger in size than ε₂ in both, and no such range is 0.05 eV wide. Within that stretch it comes nearest at 3.40 eV, where ε is 2.1 + 10i along a, −1.4 + 10i along b and −2.2 + 11i along c."]}, "run_times": {"this_property": ["r²SCAN single point with independent-particle optics (8 atoms, 576 k-points, 288-point k-mesh for the optics, 102 bands, k·p interpolation between the k-points, spin-polarised): 32 s on 16 vCPUs (AMD EPYC)."]}}